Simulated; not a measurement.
{"formula": "Cu3POSe3", "space_group": "Cm", "property": "point defect", "of": {"defect": "interstitial O"}, "method": {"name": "HSE06 supercell at one k-point, with the atoms held where r²SCAN left them after a search in PBEsol, and corrected for its size", "program": "VASP 6.6.1, with our DFT code for the band gap and the permittivities, and pydefect 0.10.1 for the correction"}, "notes": ["Charges from 0 to −2 were calculated, in a supercell of 48 atoms whose images lie 9.9 Å apart. There, at one mean-value k-point, away from Γ, VASP relaxed eleven defect structures with PBEsol, and then, with r²SCAN, the best at each charge that the defect held. A relaxation stops, often at its first step in the second functional, once it is predicted to gain under 4 meV more in the first or 8 meV in the second, and that gain is counted. One that runs out of steps may have up to 50 meV left. The size correction (after Kumagai and Oba) uses a static permittivity of 9.6 to 15.2 by axis.", "Only its likeliest places were calculated, so a lower one may have been missed. Only the nearest neighbours are listed, so longer bonds may be left out.", "The remaining notes are on the crystal's structure and ground state.", "r²SCAN binds monovalent Cu in oxides too weakly against divalent Cu and the metal, by about 0.1 eV for each Cu atom in our test against measurement. So it makes Cu₂O unstable against CuO and Cu, though the real one is stable.", "r²SCAN puts Cu's and Ag's filled d levels too high, so such a compound's gap is typically 0.6 to 1.1 eV too narrow, and can close."], "caution": "Some of these results are doubtful; see the notes after them.", "structure": {"cell": {"a": 8.215, "b": 7.454, "c": 6.353, "beta": 129.07}, "sites": [["Cu", "2a", 0, 0, 0], ["Cu", "4b", 0.1694, 0.282, 0.5932], ["P", "2a", 0.6441, 0, 0.1264], ["O", "2a", 0.5835, 0, 0.31], ["Se", "2a", 0.9981, 0, 0.364], ["Se", "4b", 0.0346, 0.264, 0.8372]], "relaxed_in": "r²SCAN", "starting_structure": "a calculated one from the Open Quantum Materials Database"}, "values": {"host_band_gap_eV": 1.27, "stable_charges": [0], "further_charges_may_be_stable": true, "transition_levels": []}, "ground_state": {"method": "r²SCAN", "program": "our DFT code", "energy_above_hull_meV_per_atom": 122, "magnetic_order": "none"}, "notes_on_the_results": {"notes": ["VASP then ran HSE06 on three of the defect's structures and on the perfect cell, with the atoms held. Those are the states that were stable in r²SCAN or might become so, and the hybrid hasn't tested any other charge. The valence-band top is the perfect cell's highest level, moved by r²SCAN's step from its k-point to the true top, and the gap of 1.3 eV is HSE06's by our DFT code.", "The defect is neutral at every Fermi level, with no level found in the gap. No positive state was found to be stable in the gap. No negative state was found to be stable in the gap (though the crossing (0/−2) lies only 0.42 eV inside the conduction band).", "Counting from the valence-band top, the study from r²SCAN's energies, in the same gap, has no level in the gap.", "At a charge of 0, it has 1 P at 1.49 Å and 1 Cu at 2.05 Å, and one P atom has moved 1.0 Å towards it.", "At a charge of 0, HSE06 leaves a force of 1.1 eV/Å, net of any in the perfect cell, on an atom, so that state might gain up to some tenths of an eV by relaxing.", "At a charge of 0 at least one starting structure didn't settle, or rearranged the whole cell, and is left out. No run was made at a positive charge, since the search stops where PBEsol shows no level of the defect's own for more holes, so such a state isn't ruled out."], "on_the_method": {"known_error": "This sort of defect wasn't checked systematically, but donors' levels deeper than 0.1 eV were 0.3 eV from measured ones on average, and anion vacancies' 0.5 eV."}}, "run_times": {"this_property": ["Our DFT code, r²SCAN single point (8 atoms, 60 k-points): 7 s on 4 vCPUs (Intel Xeon 6975P-C).", "Our DFT code, HSE06 single point with band energies (8 atoms, 5×5×5 k-mesh, bands at 2 k-points): 2.2 min on 16 vCPUs (AMD EPYC).", "Our DFT code, r²SCAN single point with band energies (8 atoms, 128 k-points, bands at 4 k-points): 18 s on 4 vCPUs (Intel Xeon 6975P-C).", "Our DFT code, r²SCAN DFPT Γ-point phonons, permittivity and Born charges with their ground state (8 atoms, 252 k-points, further k-points of its own for the field's response): 2.5 min on 16 vCPUs (AMD EPYC).", "pydefect, finite-size charge corrections, 8 runs: 2 to 3 s each on 4 vCPUs, summing to 20 s.", "Its runs, timed or not, include those on the perfect crystal, and the semilocal search for the defect's structures."]}}